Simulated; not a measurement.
{"material": "amorphous Er₂Si₂O₇ on GaN", "family": "amorphous insulators on GaN and silicon carbide", "design": {"channel": "GaN", "host": "Er", "guest": "Si", "share": 0.5, "nitrogen": 0}, "what": "one cell of amorphous Er₂Si₂O₇", "formula": "Er20O70Si20", "method": "Quenched from the melt with the learned potential PET-MAD, which also gave the vibrations, and relaxed with its cell in r²SCAN (our DFT code). The gap with vibrations is from one snapshot, so its difference from the gap at rest is noisy. A gap is at Γ. It passes over one filled level for every 20 anions, and up to as many empty ones that are spread over fewer than ten atoms. The optical permittivity is from r²SCAN in VASP.", "check_against_measurements": {"summary": "Barriers for holes were compared with 18 photoemission values from three groups, mostly of simple oxides on GaN. A change of insulator within one group's values was 0.63 eV off, against 1.03 eV for predicting no change, but among the metal oxides alone it was hardly better than predicting no change. Barriers for electrons failed the same check (1.6 eV off, no better than no change), and oxynitrides, the interface's own dipole and the other properties are unchecked.", "properties": {"barrier for holes": {"bar": "missed, with an error in a change of 0.63 eV, where 0.5 was allowed and predicting no change gives 1.03", "least_change_taken_as_resolved": "0.65 eV"}}, "failed": {"barrier for electrons": "an error in a change of 1.63 eV, against a bar of 0.50 and 1.60 for predicting no change"}}, "known_limit": "Against 12 measured cases on GaN and SiC, ten of this method's conduction edges were within about 0.8 eV, as often high as low. MgO's was about 3 eV too low, and that of an oxide of Al and Ti 1.5 eV too high. So a change in the barrier for electrons between insulators was no better than predicting none. Where our DFT code holds a lanthanide's 4f shell in the core, it uses pslibrary's PAW files with an added f projector. That projector was set by agreement with VASP, so a repeat in VASP isn't wholly independent.", "caveats": ["The learned potential treated Er as Y. DFT has Er with its 4f shell in the core, so the edges leave out any 4f levels.", "By our own rule, a cell is partly crystallised if its cations' strongest Bragg peak is over half a perfect crystal's. Glassy ones have 0.15 to 0.4 of it, and some lie between.", "The hybrid's gaps of these glasses can miss those of real films by about 2 eV either way. Silica's is 9.9 eV against a measured 8.9 (Afanas'ev and Stesmans, 2000), and MgO's barriers on GaN are 2.3 eV for holes and 0.1 for electrons, against a measured 1.2 and 2.8 (Supardan and colleagues, 2019)."], "quench_ps": 13.8, "partly_crystallised": false, "density_g_cm3": 5.496, "optical_permittivity_zz": 2.938, "gap_ev": {"r2scan": 4.964, "hse06": 6.051, "dielectric_dependent_pbe0": 7.684, "dielectric_dependent_pbe0_with_vibrations": 7.29}, "cations": {"Er": {"anions_around": 6.65, "median_bond_angstrom": 2.297}, "Si": {"anions_around": 4.0, "median_bond_angstrom": 1.622}}, "largest_force_left_ev_angstrom": 0.07, "structure_from_learned_potential": {"lattice_angstrom": [[11.578, 0.0, 0.0], [0.0, 11.578, 0.0], [0.0, 0.0, 11.578]], "sites_fractional": [["O", 0.3062, 0.9739, 0.8195], ["Si", 0.9257, 0.7907, 0.1296], ["O", 0.9056, 0.4522, 0.1125], ["O", 0.5923, 0.4569, 0.5222], ["O", 0.1761, 0.3911, 0.02], ["Si", 0.1963, 0.2662, 0.0815], ["Si", 0.6173, 0.2821, 0.7336], ["Si", 0.1719, 0.9796, 0.7887], ["Si", 0.734, 0.9477, 0.3821], ["O", 0.0859, 0.5189, 0.5253], ["Er", 0.1341, 0.4421, 0.8374], ["O", 0.5212, 0.3802, 0.7615], ["O", 0.0033, 0.1924, 0.3727], ["O", 0.3306, 0.2147, 0.7275], ["O", 0.8518, 0.0161, 0.4176], ["O", 0.1607, 0.8741, 0.6863], ["Er", 0.1072, 0.3394, 0.4542], ["O", 0.0595, 0.5961, 0.7437], ["O", 0.0788, 0.233, 0.1447], ["O", 0.0016, 0.8889, 0.1907], ["Er", 0.8165, 0.54, 0.7691], ["Er", 0.3973, 0.1349, 0.9087], ["Er", 0.0876, 0.0308, 0.0844], ["O", 0.9753, 0.7478, 0.0055], ["O", 0.9571, 0.9257, 0.6459], ["O", 0.7492, 0.0069, 0.7567], ["O", 0.9249, 0.6684, 0.2051], ["Er", 0.736, 0.3359, 0.5218], ["O", 0.2156, 0.74, 0.875], ["O", 0.7709, 0.808, 0.3749], ["Si", 0.6761, 0.7032, 0.365], ["Er", 0.9309, 0.6063, 0.4044], ["O", 0.7259, 0.0732, 0.9823], ["O", 0.3326, 0.7285, 0.3001], ["O", 0.4802, 0.0779, 0.0643], ["Si", 0.8436, 0.1497, 0.0024], ["O", 0.5704, 0.7306, 0.2767], ["Er", 0.6537, 0.8061, 0.753], ["O", 0.1121, 0.6512, 0.3294], ["O", 0.1279, 0.0981, 0.7245], ["Er", 0.3454, 0.481, 0.078], ["O", 0.2133, 0.0246, 0.225], ["O", 0.6304, 0.6832, 0.4954], ["O", 0.6486, 0.9533, 0.4954], ["Si", 0.5101, 0.9407, 0.5229], ["Er", 0.1683, 0.8479, 0.2824], ["Er", 0.6113, 0.9293, 0.0983], ["Er", 0.3848, 0.0909, 0.2242], ["O", 0.4991, 0.5263, 0.947], ["O", 0.3803, 0.6902, 0.0305], ["O", 0.4103, 0.2463, 0.3418], ["Si", 0.1114, 0.6223, 0.6149], ["O", 0.924, 0.1478, 0.8922], ["Er", 0.3398, 0.7892, 0.7292], ["Si", 0.4497, 0.8029, 0.3034], ["O", 0.9437, 0.4258, 0.8818], ["O", 0.4504, 0.9065, 0.2128], ["O", 0.2458, 0.6605, 0.5999], ["O", 0.4865, 0.7263, 0.828], ["O", 0.5947, 0.1713, 0.8246], ["O", 0.9623, 0.436, 0.3398], ["O", 0.7426, 0.3432, 0.728], ["O", 0.0248, 0.7281, 0.5704], ["Si", 0.2019, 0.2106, 0.6741], ["Er", 0.0673, 0.5295, 0.1835], ["O", 0.4993, 0.8776, 0.6489], ["O", 0.1146, 0.9037, 0.4568], ["O", 0.6736, 0.9881, 0.266], ["O", 0.1896, 0.4148, 0.2914], ["O", 0.3172, 0.4885, 0.8223], ["Si", 0.8545, 0.4138, 0.9878], ["O", 0.311, 0.3963, 0.4541], ["Er", 0.9174, 0.0921, 0.7176], ["Si", 0.4967, 0.6699, 0.9535], ["O", 0.6043, 0.7188, 0.0245], ["O", 0.075, 0.9539, 0.8847], ["Si", 0.884, 0.1509, 0.4308], ["O", 0.3947, 0.4789, 0.2588], ["O", 0.2271, 0.1567, 0.9985], ["O", 0.5825, 0.9406, 0.8872], ["O", 0.455, 0.8437, 0.4363], ["Si", 0.2404, 0.7297, 0.0129], ["O", 0.6472, 0.609, 0.7023], ["O", 0.2147, 0.1999, 0.5361], ["Er", 0.0062, 0.7773, 0.831], ["O", 0.309, 0.2885, 0.1667], ["Si", 0.6587, 0.5674, 0.5699], ["O", 0.2061, 0.8396, 0.0864], ["O", 0.9005, 0.1062, 0.1198], ["O", 0.8275, 0.7258, 0.7935], ["O", 0.7859, 0.233, 0.3667], ["O", 0.1186, 0.3204, 0.6985], ["Si", 0.6637, 0.0486, 0.8568], ["Er", 0.7478, 0.6254, 0.1163], ["Si", 0.3308, 0.3609, 0.3074], ["Er", 0.9111, 0.2806, 0.222], ["O", 0.1912, 0.6066, 0.065], ["Er", 0.412, 0.2365, 0.5337], ["O", 0.7873, 0.8134, 0.1124], ["O", 0.8039, 0.2858, 0.0251], ["O", 0.5951, 0.2325, 0.6049], ["O", 0.4402, 0.0567, 0.501], ["O", 0.7422, 0.5931, 0.3132], ["Si", 0.4354, 0.427, 0.8591], ["Er", 0.2706, 0.5816, 0.4054], ["O", 0.7551, 0.5083, 0.9579], ["O", 0.4095, 0.3286, 0.9544], ["Si", 0.0613, 0.8687, 0.5754], ["O", 0.8812, 0.1974, 0.5644], ["O", 0.8011, 0.5299, 0.5595]]}, "structure_after_r2scan": {"lattice_angstrom": [[11.354, 0.126, -0.21], [0.126, 11.537, -0.159], [-0.21, -0.159, 11.6]], "sites_fractional": [["O", 0.3153, 0.9797, 0.8105], ["Si", 0.9128, 0.8249, 0.1068], ["O", 0.8833, 0.4584, 0.129], ["O", 0.5974, 0.4697, 0.5128], ["O", 0.1877, 0.3775, 0.0358], ["Si", 0.1984, 0.261, 0.1104], ["Si", 0.6184, 0.279, 0.7445], ["Si", 0.1812, 0.9872, 0.7645], ["Si", 0.6953, 0.9746, 0.3739], ["O", 0.1107, 0.5049, 0.5194], ["Er", 0.1336, 0.4516, 0.8668], ["O", 0.5203, 0.3758, 0.7776], ["O", 0.998, 0.1865, 0.3753], ["O", 0.3254, 0.217, 0.7362], ["O", 0.8237, 0.0323, 0.392], ["O", 0.1734, 0.8745, 0.6688], ["Er", 0.128, 0.3224, 0.3951], ["O", 0.0597, 0.5854, 0.7427], ["O", 0.0961, 0.276, 0.202], ["O", 0.9918, 0.899, 0.1987], ["Er", 0.8273, 0.5336, 0.7769], ["Er", 0.3837, 0.1388, 0.9176], ["Er", 0.097, 0.9978, 0.0657], ["O", 0.9517, 0.871, 0.984], ["O", 0.9553, 0.8998, 0.6556], ["O", 0.7528, 0.9901, 0.7586], ["O", 0.9354, 0.6839, 0.1122], ["Er", 0.7273, 0.3316, 0.5344], ["O", 0.2115, 0.7523, 0.8653], ["O", 0.7312, 0.838, 0.3571], ["Si", 0.6822, 0.711, 0.3679], ["Er", 0.9424, 0.5846, 0.425], ["O", 0.7377, 0.0697, 0.9863], ["O", 0.3198, 0.7267, 0.3137], ["O", 0.468, 0.0649, 0.063], ["Si", 0.8516, 0.1561, 0.9921], ["O", 0.555, 0.6951, 0.3005], ["Er", 0.6566, 0.7954, 0.7627], ["O", 0.0843, 0.6562, 0.3267], ["O", 0.1278, 0.0982, 0.6931], ["Er", 0.349, 0.4747, 0.0981], ["O", 0.2238, 0.0073, 0.2249], ["O", 0.6733, 0.6923, 0.505], ["O", 0.6299, 0.9872, 0.4978], ["Si", 0.5, 0.9422, 0.532], ["Er", 0.1528, 0.85, 0.2884], ["Er", 0.6002, 0.921, 0.0881], ["Er", 0.4054, 0.0612, 0.2316], ["O", 0.5016, 0.5195, 0.9626], ["O", 0.3639, 0.6741, 0.0322], ["O", 0.4604, 0.2129, 0.3603], ["Si", 0.1254, 0.6045, 0.6225], ["O", 0.9055, 0.1615, 0.8696], ["Er", 0.3446, 0.7851, 0.7301], ["Si", 0.4437, 0.7896, 0.2996], ["O", 0.9444, 0.4321, 0.9062], ["O", 0.4488, 0.8694, 0.19], ["O", 0.2585, 0.6507, 0.6143], ["O", 0.4857, 0.7189, 0.839], ["O", 0.6004, 0.1645, 0.8271], ["O", 0.9819, 0.4327, 0.3318], ["O", 0.7429, 0.3427, 0.7351], ["O", 0.0369, 0.7107, 0.567], ["Si", 0.1918, 0.2273, 0.6824], ["Er", 0.0592, 0.5432, 0.169], ["O", 0.5065, 0.8528, 0.6398], ["O", 0.0874, 0.901, 0.4536], ["O", 0.6172, 0.0157, 0.2641], ["O", 0.2303, 0.4951, 0.2377], ["O", 0.3149, 0.4841, 0.8339], ["Si", 0.8429, 0.4192, 0.9975], ["O", 0.3229, 0.381, 0.4108], ["Er", 0.9169, 0.079, 0.7114], ["Si", 0.4889, 0.6615, 0.9635], ["O", 0.5923, 0.7187, 0.0411], ["O", 0.0845, 0.9717, 0.8592], ["Si", 0.8745, 0.1571, 0.4279], ["O", 0.4689, 0.4248, 0.2361], ["O", 0.2137, 0.1502, 0.022], ["O", 0.5898, 0.9343, 0.8897], ["O", 0.4535, 0.8729, 0.4144], ["Si", 0.2254, 0.7173, 0.9995], ["O", 0.6555, 0.6067, 0.7046], ["O", 0.2069, 0.2414, 0.5452], ["Er", 0.0039, 0.7945, 0.8247], ["O", 0.32, 0.2611, 0.1963], ["Si", 0.6737, 0.57, 0.5718], ["O", 0.1836, 0.818, 0.0862], ["O", 0.9396, 0.127, 0.0989], ["O", 0.8336, 0.7182, 0.8077], ["O", 0.786, 0.2573, 0.3689], ["O", 0.1063, 0.3199, 0.74], ["Si", 0.672, 0.0412, 0.8598], ["Er", 0.7523, 0.6345, 0.1157], ["Si", 0.4022, 0.3291, 0.3032], ["Er", 0.9054, 0.2852, 0.2217], ["O", 0.1561, 0.5969, 0.0159], ["Er", 0.4045, 0.2247, 0.5458], ["O", 0.7712, 0.8291, 0.1186], ["O", 0.7994, 0.2883, 0.0271], ["O", 0.587, 0.2372, 0.6121], ["O", 0.408, 0.0462, 0.5512], ["O", 0.7768, 0.621, 0.3114], ["Si", 0.4341, 0.4207, 0.8753], ["Er", 0.2558, 0.5779, 0.397], ["O", 0.7463, 0.5159, 0.9568], ["O", 0.4114, 0.3223, 0.9683], ["Si", 0.059, 0.8535, 0.5733], ["O", 0.8671, 0.1838, 0.5656], ["O", 0.8141, 0.5148, 0.5705]]}, "run_times": ["r²SCAN and HSE06 on the channel's crystal in our DFT code (4 atoms): 11 s on 16 vCPUs (Intel Xeon).", "melt, quench and vibrations of the glass with PET-MAD, 6 runs (110 atoms): 1,765 to 1,879 s each on 4 vCPUs (AMD EPYC).", "r²SCAN relaxation of the glass in our DFT code, 6 runs (110 atoms): 159 to 420 s each on 16 vCPUs (AMD EPYC, Intel Xeon).", "levels of the glass in our DFT code, once with HSE06 and twice with dielectric-dependent PBE0, 6 runs (110 atoms): 327 to 532 s each on 16 vCPUs (AMD EPYC, Intel Xeon).", "melt and quench of the insulator on the channel with PET-MAD, 10 runs (287 atoms): 1,208 to 2,146 s each on 16 vCPUs (AMD EPYC, Intel Xeon).", "r²SCAN relaxation of the stack in our DFT code, 10 runs (377 atoms): 475 to 1,125 s each on 16 vCPUs (AMD EPYC, Intel Xeon)."]}